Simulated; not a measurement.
{"formula": "Mg5ZnO6", "space_group": "C2/m", "property": "Seebeck coefficient against doping and temperature", "of": {"carriers": "electrons"}, "method": {"name": "Boltzmann equation at a constant relaxation time, on HSE06's bands with spin–orbit coupling, as our own script fitted them to its levels and r²SCAN's", "program": "The DFT code and BoltzTraP2 26.3.1"}, "notes": ["BoltzTraP2 interpolated the bands from 283 k-points that symmetry leaves distinct, and misses further points near the edges by about 2 meV.", "Each mass is that of one parabolic band with as many electrons and the same conductivity or Seebeck coefficient.", "The values without an axis are for grains of all orientations side by side. In so low a symmetry the axes are the conductivity's principal ones, which are found anew at each doping and temperature.", "While one sign of carrier conducts, the coefficient depends on how the relaxation time changes with energy, and not on its length. The second set of values has scattering in proportion to the density of states, which in doped crystals missed measurements by more, nearly always falling short, and sometimes had the wrong sign.", "The highest power factor is sought among the dopings of 10¹⁷ to 10²¹ per cm³ that give the coefficient the carriers' own sign, and leave the Fermi level within 0.5 eV of the gap.", "Doping only moves the Fermi level in the static crystal's bands, which is crude at 10²¹ per cm³. Phonon drag and polarons are left out, and whether the crystal can be so doped or so heated isn't calculated.", "The remaining notes are on the crystal's structure and ground state.", "The gap in r²SCAN is typically 20 to 30% too narrow, by our tests."], "caution": "Some of these results are doubtful; see the notes after them.", "values": {"net_doping_per_cm3": [1e+18, 1e+19, 1e+20, 1e+21], "seebeck_coefficient_microvolt_per_K": {"300 K": [-357, -171, -49, null], "600 K": [-447, -253, -93, null], "900 K": [-500, -305, -130, null]}, "seebeck_coefficient_with_scattering_by_density_of_states_microvolt_per_K": {"300 K": [-308, -132, -30, null], "600 K": [-398, -207, -61, null], "900 K": [-450, -256, -90, null]}, "seebeck_coefficient_by_axis_microvolt_per_K": {"best conducting": {"300 K": [-356, -171, -49, null], "600 K": [-447, -253, -93, null], "900 K": [-501, -305, -130, null]}, "second": {"300 K": [-357, -171, -49, null], "600 K": [-446, -253, -93, null], "900 K": [-500, -304, -130, null]}, "third": {"300 K": [-357, -171, -49, null], "600 K": [-446, -253, -93, null], "900 K": [-500, -304, -130, null]}}, "conductivity_over_relaxation_time_1e18_per_ohm_m_s": {"300 K": [0.08, 0.8, 7.5, null], "600 K": [0.078, 0.78, 7.4, null], "900 K": [0.076, 0.76, 7.3, null]}, "conductivity_over_relaxation_time_by_axis_1e18_per_ohm_m_s": {"best conducting": {"300 K": [0.081, 0.8, 7.6, null], "600 K": [0.079, 0.78, 7.5, null], "900 K": [0.077, 0.76, 7.3, null]}, "second": {"300 K": [0.08, 0.8, 7.5, null], "600 K": [0.078, 0.78, 7.4, null], "900 K": [0.076, 0.76, 7.2, null]}, "third": {"300 K": [0.08, 0.8, 7.5, null], "600 K": [0.078, 0.77, 7.4, null], "900 K": [0.076, 0.75, 7.2, null]}}, "fermi_level_above_the_conduction_band_bottom_eV": {"300 K": [-0.04, 0.04, 0.22, null], "600 K": [-0.14, -0.01, 0.21, null], "900 K": [-0.26, -0.07, 0.19, null]}, "conductivity_mass_in_electron_masses": {"300 K": [0.35, 0.35, 0.38, null], "600 K": [0.36, 0.36, 0.38, null], "900 K": [0.37, 0.37, 0.39, null]}, "seebeck_mass_in_electron_masses": {"300 K": [0.34, 0.34, 0.35, null], "600 K": [0.35, 0.35, 0.36, null], "900 K": [0.35, 0.35, 0.36, null]}, "highest_power_factor_over_relaxation_time_1e10_W_per_m_K2_s": {"300 K": 2.4, "600 K": 6.8, "900 K": 12}, "doping_at_that_power_factor_per_cm3": {"300 K": 2e+19, "600 K": 5e+19, "900 K": 9e+19}, "seebeck_coefficient_at_that_power_factor_microvolt_per_K": {"300 K": -129, "600 K": -131, "900 K": -135}, "gap_of_these_bands_eV": 5.5}, "structure": {"cell": {"a": 5.164, "b": 8.94, "c": 5.163, "beta": 109.51}, "sites": [["Mg", "2a", 0, 0, 0], ["Mg", "4g", 0, 0.3346, 0], ["Mg", "4h", 0, 0.1669, 0.5], ["Zn", "2d", 0, 0.5, 0.5], ["O", "4i", 0.2467, 0, 0.7535], ["O", "8j", 0.2472, 0.1687, 0.2479]], "relaxed_in": "r²SCAN", "starting_structure": "a calculated one from the Alexandria database"}, "ground_state": {"method": "r²SCAN", "program": "dft", "energy_above_hull_meV_per_atom": 15, "magnetic_order": "none"}, "notes_on_the_results": {"notes": ["The bands are r²SCAN's, corrected by a fit to HSE06's own levels at 51 k-points. Near the edges the fit misses a point that is left out of it by about 7 meV, on average.", "The bands have a gap of 5.50 eV, against a gap of 4.46 eV in r²SCAN with spin–orbit coupling.", "Within 0.3 eV of their bottom, the conduction bands have minima at Γ (one valley).", "A null Seebeck coefficient at one doping is where the Fermi level would lie over 0.5 eV beyond the gap, which wasn't calculated."], "on_the_method": {"known_error": "In our only tests with gaps over 1 eV in r²SCAN, on three oxides and TiCoSb, whose gaps reach 2.2 eV, it fell short of all 14 measured coefficients, typically by a third."}}, "run_times": {"this_property": ["r²SCAN+SOC single point with band energies, 5 runs (12 atoms, 84 k-points): from 9 s (bands at 15 k-points) to 23 s (bands at 149 k-points) on 16 vCPUs (AMD EPYC), summing to 77 s.", "Gaussian-process model of a hybrid's correction to the bands, 3 runs: 2 s each on 4 vCPUs (AMD EPYC), summing to 6 s.", "HSE06+SOC single point with band energies, 2 runs (12 atoms, 36 k-points, light settings): 67 s (bands at 20 k-points) and 67 s (bands at 16 k-points) on 16 vCPUs (AMD EPYC).", "BoltzTraP2, band interpolation and Boltzmann transport (12 atoms, 7 bands, 283 irreducible k-points): 10 s on 4 vCPUs (AMD EPYC).", "BoltzTraP2, band interpolation and search for valleys (12 atoms, 7 bands, 283 irreducible k-points): 6 s on 4 vCPUs (AMD EPYC).", "Together these used 58 vCPU-minutes."]}}